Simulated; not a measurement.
{"formula": "Rb2SiS3", "space_group": "C2/m", "property": "band gap", "method": {"name": "HSE06, without phonons or spin–orbit coupling, but for the values that name the coupling", "program": "dft", "known_error": "In our tests on 150 semiconductors to which it gave 1 to 4 eV, HSE06 missed the measured gap by 0.3 eV on average, and was up to about 1 eV too narrow in ionic ones."}, "notes": ["Coordinates of k are in the reciprocal axes of the conventional cell."], "values": {"band_gap_eV": 3.91, "gap_type": "indirect", "valence_top_at": "Γ", "conduction_bottom_at": "zone-boundary point k = (1, 0, −0.5)", "least_direct_gap_eV": 4.0, "least_direct_gap_at": "zone-boundary point k = (1, 0, −0.5)", "band_gap_with_spin_orbit_eV": 3.91}, "structure": {"cell": {"a": 13.145, "b": 6.821, "c": 9.48, "beta": 124.97}, "sites": [["Rb", "4i", 0.0809, 0, 0.3615], ["Rb", "4i", 0.303, 0, 0.1868], ["Si", "4i", 0.3844, 0, 0.8207], ["S", "4g", 0, 0.2627, 0], ["S", "4i", 0.2106, 0, 0.7773], ["S", "4i", 0.389, 0, 0.6059]], "relaxed_in": "r²SCAN+rVV10", "starting_structure": "a measured one from the Crystallography Open Database"}, "ground_state": {"method": "r²SCAN+rVV10", "program": "dft", "energy_above_hull_meV_per_atom": 0, "band_gap_eV": 3.21, "magnetic_order": "none"}, "notes_on_the_results": {"notes": ["Spin–orbit coupling doesn't change the gap in r²SCAN on this structure, and so is taken not to change HSE06's."]}, "run_times": {"this_property": ["HSE06 single point with band energies (12 atoms, 18 k-points, bands at 5 k-points): 11 s on 16 vCPUs (AMD EPYC).", "r²SCAN single point, 2 runs (12 atoms): 17 s (36 k-points) and 31 s (120 k-points) on 4 vCPUs (Intel Xeon).", "r²SCAN single point with band energies, 2 runs (12 atoms, 36 k-points): 11 s (bands at 11 k-points) and 15 s (bands at 69 k-points) on 16 vCPUs (Intel Xeon).", "r²SCAN+SOC single point with band energies (12 atoms, 36 k-points, with a search for the band edges over many further k-points): 11 s on 16 vCPUs (AMD EPYC).", "Together these used 16 vCPU-minutes.", "Of these, the runs added for a study of the band edges with spin–orbit coupling (methods run: r²SCAN, r²SCAN+SOC) used 13 vCPU-minutes.", "A calculation may also rest on runs that weren't added for it."]}}